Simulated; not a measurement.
{"formula": "C15H11NO2S6", "space_group": "P-1", "property": "Bader charges", "method": {"name": "r²SCAN+rVV10, with Bader's analysis of the density", "program": "our DFT code", "known_error": "In our tests on over 100 crystals, our DFT code's and VASP's mean charges of an element differed by 0.01 e in the median, and by about 0.3 e at most, in perchlorates, where our DFT code's match a calculation with all the electrons."}, "notes": ["Sites are numbered by element in the order of the structure's list, and are given only where an element's atoms differ by 0.05 e or more.", "A Bader charge is not an oxidation state: in a salt it's usually smaller, and in an alloy it also counts how the atoms share the space.", "Our own script averages the atoms' charges, and gives any maximum of the density on a bond between two like atoms of a non-metal or metalloid to those atoms."], "caution": "The crystal's structure or ground state is in some doubt; see the notes after the results.", "values": {"mean_charges_e": {"C": 0.09, "H": 0.08, "O": -1.13, "N": -1.29, "S": 0.22}, "charges_of_unlike_sites_e": {"C1": -0.09, "C2": -0.31, "C3": -0.05, "C4": 0.56, "C5": -0.04, "C6": -0.04, "C7": -0.28, "C8": 0.41, "C9": -0.3, "C10": 0.46, "C11": -0.29, "C12": -0.04, "C13": 0.55, "C14": 0.44, "C15": 0.44, "H1": 0.07, "H2": 0.08, "H3": 0.07, "H4": 0.07, "H5": 0.06, "H6": 0.12, "H7": 0.09, "H8": 0.07, "H9": 0.07, "H10": 0.07, "H11": 0.05, "S1": 0.18, "S2": 0.23, "S3": 0.25, "S4": 0.16, "S5": 0.22, "S6": 0.25}, "mean_basin_volumes_Å3": {"C": 9.5, "H": 6.2, "O": 14.6, "N": 16.0, "S": 25.4}}, "structure": {"cell": {"a": 8.15, "b": 10.377, "c": 11.445, "alpha": 63.5, "beta": 87.96, "gamma": 72.67}, "sites": [["C", "2i", 0.0093, 0.1732, 0.0608], ["C", "2i", 0.1097, 0.3172, 0.1902], ["C", "2i", 0.1203, 0.2051, 0.7897], ["C", "2i", 0.1475, 0.1506, 0.6973], ["C", "2i", 0.19, 0.1658, 0.0194], ["C", "2i", 0.2161, 0.1162, 0.9132], ["C", "2i", 0.2118, 0.3707, 0.0968], ["C", "2i", 0.2323, 0.8871, 0.4929], ["C", "2i", 0.2702, 0.4433, 0.2744], ["C", "2i", 0.2729, 0.6801, 0.4556], ["C", "2i", 0.3025, 0.5256, 0.3302], ["C", "2i", 0.3346, 0.9768, 0.9367], ["C", "2i", 0.3514, 0.9322, 0.8381], ["C", "2i", 0.3599, 0.7404, 0.3537], ["C", "2i", 0.4014, 0.8951, 0.4362], ["H", "2i", -0.0027, 0.0591, 0.1036], ["H", "2i", 0.0265, 0.3153, 0.7646], ["H", "2i", 0.0885, 0.7522, 0.0239], ["H", "2i", 0.0743, 0.2182, 0.6006], ["H", "2i", 0.1234, 0.9658, 0.4169], ["H", "2i", 0.2242, 0.9129, 0.5758], ["H", "2i", 0.2875, 0.0874, 0.1038], ["H", "2i", 0.4116, 0.9024, 0.0311], ["H", "2i", 0.4103, 1.0092, 0.3987], ["H", "2i", 0.4415, 0.8228, 0.8554], ["H", "2i", 0.5114, 0.8137, 0.5101], ["O", "2i", 0.2204, 0.7355, 0.5425], ["O", "2i", 0.4132, 0.8622, 0.3256], ["N", "2i", 0.2602, 0.0165, 0.7196], ["S", "2i", 0.0469, 0.7639, 0.8127], ["S", "2i", 0.1417, 0.3242, 0.3384], ["S", "2i", 0.2284, 0.5151, 0.4788], ["S", "2i", 0.224, 0.3522, 0.953], ["S", "2i", 0.3633, 0.4409, 0.135], ["S", "2i", 0.4289, 0.645, 0.2589]], "relaxed_in": "r²SCAN+rVV10", "starting_structure": "a measured one from the Crystallography Open Database"}, "ground_state": {"method": "r²SCAN+rVV10", "program": "our DFT code", "energy_above_hull_meV_per_atom": 306, "magnetic_order": "none"}, "notes_on_the_results": {"notes": ["The remaining notes are on the crystal's structure and ground state.", "Its volume ends 6% smaller than in the measured structure from which it began. The calculation leaves out thermal and zero-point expansion.", "In our tests on crystals of molecules, so narrow a gap in r²SCAN+rVV10 was typically 25 to 40% narrower than HSE06's, which may itself be too narrow."]}, "run_times": {"this_property": ["Our DFT code, r²SCAN+rVV10 single point with Bader charges (70 atoms, 60 k-points): 27 s on 16 vCPUs (AMD EPYC)."]}}